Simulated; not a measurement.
{"series": "Permittivity and gap: anatase TiO₂ with 2 Ga for Ti and 1 M for Ti in 8 formula units, in the lowest arrangement found, stress-free", "what_changes": "M", "about": "These values are gathered from the members' own records, and the series may have further members that aren't given here. A pair of members is compared in the methods that have both. The methods disagree on it if two put it in opposite orders, each by more than any stated margin, and it's otherwise too close to tell if one is within that margin. Signs are counted likewise. A percentage is null where the mean size is within the margin. Agreement between methods doesn't show that they're right.", "quantities": [{"quantity": "1000 over the mean static permittivity", "methods_and_checks": ["DFT in VASP at 0 K, in small ordered cells, from structures that the learned potential PET-MAD proposed. Each functional has its own relaxations. A ferroelectric cell's permittivity is that of one frozen domain. So a dopant or strain that makes it more polar can lower it here, and yet raise it at room temperature, by bringing the Curie point nearer. No such permittivity has a check against measurements. Of the checks against measurements that bear on such cells, r²SCAN+rVV10 passed 1 and missed 3, as the members' records say. It missed the check of changes with doping and alloying. A doped cell is one arrangement in one shape of cell, either of which can decide the sign of a change."], "members": [{"member": "Mo", "note": "As the cell repeats, its added Ga and Mo atoms form endless sheets of sites under 4 Å apart. By formal charges, its ions' shifts give a polarisation in µC/cm² of 1.9 in r²SCAN+rVV10, 2.1 in PBEsol and 2 in the LDA.", "r²SCAN+rVV10": 28.6, "PBEsol": 26.7, "LDA": 31.5}, {"member": "W", "note": "As the cell repeats, its added Ga and W atoms form endless sheets of sites under 4 Å apart. By formal charges, its ions' shifts give a polarisation in µC/cm² of 2.1 in r²SCAN+rVV10, 2.3 in PBEsol and 2.2 in the LDA.", "r²SCAN+rVV10": 29.7, "PBEsol": 27.3, "LDA": 32.6}], "agreement": {"margin": 0.4, "all methods": {"on_each_member's_sign": {"agree": 2, "disagree": 0}, "on_each_pair's_order": {"agree": 1, "disagree": 0}}, "PBEsol against r²SCAN+rVV10": {"on_each_member's_sign": {"agree": 2, "disagree": 0}, "on_each_pair's_order": {"agree": 1, "disagree": 0}, "mean_difference": -2.15, "mean_absolute_difference_as_percent_of_the_mean_size": 7.4, "mean_absolute_difference_in_changes_between_members_as_percent_of_their_mean_size": 45.5}, "LDA against r²SCAN+rVV10": {"on_each_member's_sign": {"agree": 2, "disagree": 0}, "on_each_pair's_order": {"agree": 1, "disagree": 0}, "mean_difference": 2.9, "mean_absolute_difference_as_percent_of_the_mean_size": 9.9, "mean_absolute_difference_in_changes_between_members_as_percent_of_their_mean_size": 0.0}}}, {"quantity": "the permittivity between fields of ±1 MV/cm along the most polarisable axis", "methods_and_checks": ["DFT in VASP at 0 K, in small ordered cells, from structures that the learned potential PET-MAD proposed. Each functional has its own relaxations. Of the checks against measurements that bear on such cells, r²SCAN+rVV10 passed none and missed 1, as the members' records say. A doped cell is one arrangement in one shape of cell, either of which can decide the sign of a change."], "members": [{"member": "Mo", "note": "As the cell repeats, its added Ga and Mo atoms form endless sheets of sites under 4 Å apart.", "r²SCAN+rVV10": 41.9, "PBEsol": 45.3, "LDA": 36.8}, {"member": "W", "note": "As the cell repeats, its added Ga and W atoms form endless sheets of sites under 4 Å apart.", "r²SCAN+rVV10": 41.2, "PBEsol": 45.2, "LDA": 36.0}], "agreement": {"margin": 1.1, "all methods": {"on_each_member's_sign": {"agree": 2, "disagree": 0}, "on_each_pair's_order": {"agree": 0, "disagree": 0, "too_close_to_tell": 1}}, "PBEsol against r²SCAN+rVV10": {"on_each_member's_sign": {"agree": 2, "disagree": 0}, "on_each_pair's_order": {"agree": 0, "disagree": 0, "too_close_to_tell": 1}, "mean_difference": 3.7, "mean_absolute_difference_as_percent_of_the_mean_size": 8.9, "mean_absolute_difference_in_changes_between_members_as_percent_of_their_mean_size": null}, "LDA against r²SCAN+rVV10": {"on_each_member's_sign": {"agree": 2, "disagree": 0}, "on_each_pair's_order": {"agree": 0, "disagree": 0, "too_close_to_tell": 1}, "mean_difference": -5.15, "mean_absolute_difference_as_percent_of_the_mean_size": 12.4, "mean_absolute_difference_in_changes_between_members_as_percent_of_their_mean_size": null}}}, {"quantity": "the gap, in eV", "methods_and_checks": ["DFT in VASP at 0 K, in small ordered cells, from structures that the learned potential PET-MAD proposed. Each functional has its own relaxations, but for the hybrids and any G₀W₀, which are on the r²SCAN+rVV10 structures. Of the checks against measurements that bear on such cells, HSE06 passed 1 and missed none, as the members' records say. A doped cell is one arrangement in one shape of cell, either of which can decide the sign of a change."], "members": [{"member": "Mo", "note": "As the cell repeats, its added Ga and Mo atoms form endless sheets of sites under 4 Å apart.", "r²SCAN+rVV10": 2.62, "PBEsol": 2.25, "LDA": 2.21, "HSE06": 3.66, "dielectric-dependent hybrid": 3.68}, {"member": "W", "note": "As the cell repeats, its added Ga and W atoms form endless sheets of sites under 4 Å apart.", "r²SCAN+rVV10": 2.62, "PBEsol": 2.24, "LDA": 2.2, "HSE06": 3.79, "dielectric-dependent hybrid": 3.8}], "agreement": {"margin": 0.02, "all methods": {"on_each_member's_sign": {"agree": 2, "disagree": 0}, "on_each_pair's_order": {"agree": 0, "disagree": 0, "too_close_to_tell": 1}}, "PBEsol against r²SCAN+rVV10": {"on_each_member's_sign": {"agree": 2, "disagree": 0}, "on_each_pair's_order": {"agree": 0, "disagree": 0, "too_close_to_tell": 1}, "mean_difference": -0.375, "mean_absolute_difference_as_percent_of_the_mean_size": 14.3, "mean_absolute_difference_in_changes_between_members_as_percent_of_their_mean_size": null}, "LDA against r²SCAN+rVV10": {"on_each_member's_sign": {"agree": 2, "disagree": 0}, "on_each_pair's_order": {"agree": 0, "disagree": 0, "too_close_to_tell": 1}, "mean_difference": -0.415, "mean_absolute_difference_as_percent_of_the_mean_size": 15.8, "mean_absolute_difference_in_changes_between_members_as_percent_of_their_mean_size": null}, "HSE06 against r²SCAN+rVV10": {"on_each_member's_sign": {"agree": 2, "disagree": 0}, "on_each_pair's_order": {"agree": 0, "disagree": 0, "too_close_to_tell": 1}, "mean_difference": 1.1, "mean_absolute_difference_as_percent_of_the_mean_size": 42.2, "mean_absolute_difference_in_changes_between_members_as_percent_of_their_mean_size": null}, "dielectric-dependent hybrid against r²SCAN+rVV10": {"on_each_member's_sign": {"agree": 2, "disagree": 0}, "on_each_pair's_order": {"agree": 0, "disagree": 0, "too_close_to_tell": 1}, "mean_difference": 1.12, "mean_absolute_difference_as_percent_of_the_mean_size": 42.7, "mean_absolute_difference_in_changes_between_members_as_percent_of_their_mean_size": null}}}]}